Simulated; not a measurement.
{"formula": "RbIn2AcCl6", "space_group": "R3", "property": "effective masses", "method": {"name": "r²SCAN+rVV10 without spin–orbit coupling or phonons, as the bare bands' conductivity masses, averaged over each edge's carriers at 300 K", "program": "The DFT code and BoltzTraP2 26.3.1"}, "notes": ["A carrier's mass is the harmonic mean over directions.", "The distance to the next band is the least at one k-point, among the states within 0.1 eV of the edge.", "Spin–orbit coupling on its heavy atoms can change the masses markedly.", "Coordinates of k are in the reciprocal axes of the conventional cell.", "The remaining notes are on the crystal's structure and ground state.", "The gap of a halide in r²SCAN+rVV10 is typically 25 to 35% too narrow, by our tests."], "caution": "Some of these results are doubtful; see the notes after them.", "values": {"electron_mass_mₑ": 1.7, "electron_masses_by_direction_mₑ": {"in the ab plane": 1.9, "along c": 1.3}, "electron_density_of_states_mass_mₑ": 4.1, "effective_density_of_conduction_states_at_300_K_per_cm3": 2.1e+20, "conduction_bottom_at": "zone-boundary point k = (0, 0.5, 1)", "distance_to_the_next_conduction_band_eV": 0.21, "hole_mass_mₑ": 3.6, "hole_masses_by_direction_mₑ": {"in the ab plane": 3.2, "along c": 4.8}, "hole_density_of_states_mass_mₑ": 3.9, "effective_density_of_valence_states_at_300_K_per_cm3": 1.9e+20, "valence_top_at": "zone-boundary point k = (0, 0, 1.5)", "distance_to_the_next_valence_band_eV": 0.19}, "structure": {"cell": {"a": 8.199, "c": 17.015}, "sites": [["Rb", "3a", 0, 0, 0], ["In", "3a", 0, 0, 0.2525], ["In", "3a", 0, 0, 0.7685], ["Ac", "3a", 0, 0, 0.5282], ["Cl", "9b", 0.0275, 0.4107, 0.8025], ["Cl", "9b", 0.0849, 0.6747, 0.3146]], "relaxed_in": "r²SCAN+rVV10", "starting_structure": "a calculated one from the Alexandria database"}, "ground_state": {"method": "r²SCAN+rVV10", "program": "dft", "energy_above_hull_meV_per_atom": 115, "magnetic_order": "none"}, "notes_on_the_results": {"notes": ["The remaining notes are on the crystal's structure and ground state.", "The crystal's relaxation moved far from the starting structure."], "on_the_method": {"known_error": "We have no test on bands as narrow as its holes', whose masses depend strongly on the functional, and whose real carriers often hop as small polarons, while in our tests the electrons' masses of 12 semiconductors were 8% off HSE06's."}}, "run_times": {"this_property": ["r²SCAN+rVV10 single point with band energies, 2 runs (10 atoms, 3×3×3 k-mesh): 26 s (bands at 1 k-point) and 45 s (bands at 30 k-points) on 4 vCPUs (Intel Xeon).", "r²SCAN+rVV10 single point with band energies, 4 runs (10 atoms, 3×3×3 k-mesh): from 23 s (bands at 232 k-points) to 63 s (bands at 320 k-points) on 16 vCPUs, summing to 3.1 min.", "BoltzTraP2, band interpolation and Boltzmann transport (10 atoms, 5 bands, 482 irreducible k-points): 4 s on 4 vCPUs (AMD EPYC).", "Together these used 55 vCPU-minutes."]}}